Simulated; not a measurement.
{"guest": "Ti", "face": "NiAl(110)", "about": "Ti in place of Ni, from the face inwards. That bears on whether it gathers at the face of a growing film of NiAl, or is buried in it. The face was cut from the crystal with a = 2.88 Å, with Al and Ni outermost.", "method": "Plane-wave PAW DFT in VASP 6.6.1, with its usual datasets at 450 eV. rev-vdW-DF2 made the structures, from the proposals of the learned potential PET-MAD. RPBE, BEEF-vdW and r²SCAN+rVV10 are single points on those, with all lengths scaled to each one's own lattice. The face is an ideal one, in a small cell with no other defect, and energies are electronic unless they say otherwise. The slab is Al36Ni36, 10.3 Å thick with its lowest 24 atoms held, in a cell of 0.70 nm² by 23.7 Å. Its k-mesh is 3×3 for structures and 4×4 shifted for energies, which are extrapolated from a Gaussian smearing of 0.2 eV, and have a dipole correction. The slab's runs have no spin, and each state was tested for a magnet from one start in rev-vdW-DF2. Against rev-vdW-DF2's, lengths are +1.3% in RPBE, +0.7% in BEEF-vdW, -0.7% in r²SCAN+rVV10. The guest is counted from solid Ti, and the atom that it replaces from ferromagnetic solid Ni, which needn't be in equilibrium with this compound.", "search": "One Ni atom was replaced in each of 3 of its planes. At each site, PET-MAD relaxed 32 starts up to 1.5 Å off the site, and DFT the lowest one or two that stayed within 2.4 Å of it and left the other atoms on theirs. Any structure in which whole planes of the film had slid was set aside, even if lower, since these values are for the unfaulted film. The guest may be lower between the atoms, on top of the face, or where a neighbour has filled the site, none of which is sought here, and nor is any barrier.", "known_errors": ["Our check against measurements, mostly quoted ones, had only lone atoms in pure metals, with no halogen and only two on a lattice site. It added the interstitials' zero-point energies. For the deepest H's energy against the enthalpy of solution in the bulk, in 14 cases (H), rev-vdW-DF2 was off by a mean 0.11 eV (24% of their mean size), and by 21% in the changes between them, which met our mark. The first figure is 42% in RPBE, 52% in BEEF-vdW and 23% in r²SCAN+rVV10. For the face's state against the deepest, beside the enthalpy of segregation, in 15 cases (C, S, Si and H), rev-vdW-DF2 was off by a mean 0.29 eV (23% of their mean size), and by 56% in the changes between them, which missed our mark. The first figure is 25% in RPBE, 25% in BEEF-vdW and 30% in r²SCAN+rVV10. Those on a lattice site were off by 0.70 eV (50%) and 0.75 eV (79%), against measurements that we had marked beforehand as weak.", "In random samples, the differences between a case's states and tops moved by a mean 0.01 eV (1% of their mean size) and at most 0.10 eV, in 174 cases, with two more k-points each way in rev-vdW-DF2. Lone atoms' formation energies then moved by a mean 0.01 eV (1% of their mean size) and at most 0.14 eV, in 171 cases. The Bader charges' grid wasn't tested.", "Our DFT code, a second code with its own datasets, differed on the energies between states and tops by a mean 0.02 eV (1% of their mean size) and at most 0.14 eV, in 122 cases, and in r²SCAN+rVV10 by a mean 0.02 eV (1% of their mean size) and at most 0.15 eV, in 122 cases. It didn't repeat the formation energies.", "On lattice sites, a larger slab moved those differences in rev-vdW-DF2 by a mean 0.11 eV (13% of their mean size) and at most 0.53 eV, in 18 cases, and the formation energies by a mean 0.09 eV (5% of their mean size) and at most 0.59 eV, in 20 cases.", "Between the atoms, a larger slab moved those differences in rev-vdW-DF2 by a mean 0.08 eV (4% of their mean size) and at most 0.37 eV, in 9 cases, and the formation energies by a mean 0.05 eV (4% of their mean size) and at most 0.20 eV, in 9 cases.", "With three times the starts, on the same potential, 1 of 119 states and 1 of 15 tops were new or over 0.05 eV lower."], "sites": [{"site_under_the_outermost_atoms_Å": 0.2, "the_guest_lies": "in the site", "formation_energy_eV": {"rev-vdW-DF2": 1.08, "RPBE": 1.02, "BEEF-vdW": 1.08, "r²SCAN+rVV10": 1.05, "range": "0.06 eV, 6% of their mean size", "signs": "agree"}, "energy_over_that_at_4.2_Å_eV": {"rev-vdW-DF2": -0.54, "RPBE": -0.52, "BEEF-vdW": -0.5, "r²SCAN+rVV10": -0.72, "range": "0.22 eV, 39% of their mean size", "signs": "agree"}, "in_rev-vdW-DF2": {"move_off_the_site_Å": 0.45, "height_over_the_clean_face's_outermost_atoms_Å": 0.25, "nearest_neighbours_Å": {"Al": [2.63, 2.63, 2.66, 2.66, 2.75, 2.75], "Ni": [2.84, 2.84, 3.09, 3.09]}, "bader_charge_e": 0.79, "largest_move_of_a_film_atom_Å": 0.16, "it_and_its_neighbours_Å": "Ti 0.00 0.00 0.25; Al -1.49 -2.16 0.03; Al 1.49 2.16 0.03; Al 2.56 -0.71 0.01; Al -2.55 0.72 0.01; Al 0.48 -1.35 -2.10; Al -0.48 1.35 -2.10; Ni 0.96 -2.65 -0.14; Ni -0.96 2.65 -0.14; Ni -1.90 -0.67 -2.09; Ni 1.90 0.67 -2.09"}}, {"site_under_the_outermost_atoms_Å": 2.1, "the_guest_lies": "in the site", "formation_energy_eV": {"rev-vdW-DF2": 1.38, "RPBE": 1.38, "BEEF-vdW": 1.41, "r²SCAN+rVV10": 1.49, "range": "0.11 eV, 8% of their mean size", "signs": "agree"}, "energy_over_that_at_4.2_Å_eV": {"rev-vdW-DF2": -0.24, "RPBE": -0.16, "BEEF-vdW": -0.17, "r²SCAN+rVV10": -0.28, "range": "0.12 eV, 56% of their mean size", "signs": "agree"}, "in_rev-vdW-DF2": {"move_off_the_site_Å": 0.34, "height_over_the_clean_face's_outermost_atoms_Å": -1.81, "nearest_neighbours_Å": {"Ni": [2.5, 2.5, 2.88, 2.88], "Al": [2.63, 2.63, 2.64, 2.65, 2.7, 2.7, 2.76, 2.76]}, "bader_charge_e": 0.9, "largest_move_of_a_film_atom_Å": 0.4, "it_and_its_neighbours_Å": "Ti 0.00 0.00 -1.81; Ni -1.80 -0.66 -0.21; Ni 1.80 0.66 -0.20; Al 1.48 2.14 -2.16; Al -1.48 -2.14 -2.16; Al -2.52 0.72 -2.14; Al 2.52 -0.72 -2.14; Al -0.55 1.51 0.36; Al 0.55 -1.51 0.36; Al -0.48 1.37 -4.16; Al 0.48 -1.37 -4.16; Ni -0.96 2.70 -2.12; Ni 0.96 -2.70 -2.12"}}, {"site_under_the_outermost_atoms_Å": 4.2, "the_guest_lies": "in the site", "formation_energy_eV": {"rev-vdW-DF2": 1.62, "RPBE": 1.55, "BEEF-vdW": 1.58, "r²SCAN+rVV10": 1.77, "range": "0.22 eV, 13% of their mean size", "signs": "agree"}, "in_rev-vdW-DF2": {"move_off_the_site_Å": 0.11, "height_over_the_clean_face's_outermost_atoms_Å": -4.05, "nearest_neighbours_Å": {"Al": [2.6, 2.6, 2.61, 2.61, 2.62, 2.62, 2.65, 2.65], "Ni": [2.75, 2.75, 2.87, 2.87, 2.9, 2.9]}, "bader_charge_e": 0.78, "largest_move_of_a_film_atom_Å": 0.23, "it_and_its_neighbours_Å": "Ti 0.00 0.00 -4.05; Al 1.47 2.13 -4.14; Al -1.47 -2.14 -4.14; Al -2.51 0.72 -4.15; Al 2.51 -0.72 -4.15; Al -0.50 1.43 -1.91; Al 0.50 -1.43 -1.91; Al 0.50 -1.41 -6.23; Al -0.50 1.41 -6.24; Ni -1.87 -0.66 -2.15; Ni 1.88 0.66 -2.15; Ni -0.97 2.70 -4.09; Ni 0.97 -2.70 -4.09; Ni 1.88 0.67 -6.15; Ni -1.88 -0.67 -6.15"}}], "run_times": ["rev-vdW-DF2 single points on a crystal at several volumes in VASP, 3 runs (1 to 2 atoms): 356 to 539 s each on 16 vCPUs (AMD EPYC).", "RPBE single points on a crystal at several volumes in VASP, 3 runs (1 to 2 atoms): 28 to 63 s each on 16 vCPUs (AMD EPYC).", "BEEF-vdW single points on a crystal at several volumes in VASP, 3 runs (1 to 2 atoms): 380 to 542 s each on 16 vCPUs (AMD EPYC).", "r²SCAN+rVV10 single points on a crystal at several volumes in VASP, 3 runs (1 to 2 atoms): 86 to 160 s each on 16 vCPUs (AMD EPYC).", "a search with the learned potential PET-MAD, 4 runs (72 atoms): 53 to 73 s each on 16 vCPUs (AMD EPYC).", "rev-vdW-DF2 relaxation of a slab in VASP, with the learned potential PET-MAD choosing the steps, 5 runs (72 atoms): 578 to 942 s each on 16 vCPUs (AMD EPYC).", "rev-vdW-DF2 single point on a slab in VASP, with Bader's charges by critic2, 4 runs (72 atoms): 453 to 650 s each on 16 vCPUs (AMD EPYC, Intel Xeon).", "RPBE, BEEF-vdW and r²SCAN+rVV10 single points on a slab in VASP, 4 runs (72 atoms): 1,970 to 2,521 s each on 16 vCPUs (AMD EPYC, Intel Xeon).", "rev-vdW-DF2 test for spin in VASP, 4 runs (72 atoms): 1,270 to 1,667 s each on 16 vCPUs (AMD EPYC, Intel Xeon)."]}